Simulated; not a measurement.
{"material": "C2/m CuAl(10-1) on I4/mmm TiH₂(101)", "family": "joints between two conductors", "design": {"substrate": "TiH2", "film": "CuAl", "fit": 1}, "method": "One abrupt interface between two stoichiometric slabs in vacuum, at 0 K, with the film strained to the substrate. Indices are on the axes of each space group's standard setting. Each crystal was relaxed beforehand in r²SCAN+rVV10 in VASP. The learned potential PET-MAD ranked its faces and endings, and with D3 chose the arrangement, and but for magnetic metals and some other magnets set the film's thinning and inner displacements and each slab's far face, which DFT holds as they are. r²SCAN+rVV10 in our DFT code (PAW, 480 eV, dipole correction) relaxed up to 6 Å on each side of the interface, and the same atoms of each slab alone, for up to three pairs of endings. The values are those of the pair with the highest work of separation less the cost of its two cuts, which is the potential's less what the bare slabs gain in DFT.", "check_against_measurements": {"summary": "The works were compared with published values for 30 pairs. The 6 pairs of solid elements, whose values rest on estimated surface energies, were 0.27 J/m² off (root mean square), but the 24 of a metal on a carbide, nitride or boride, mostly measured as liquid drops and then raised by 28% (the median by which the solid metals' calculated surface energies exceed their liquids' measured surface tensions), were 1.3 J/m² too high on average, and their differences hardly beat predicting none (1.15 against 1.26 J/m²). The work functions of 41 faces, nearly all of elements, were 0.31 eV off, and 0.11 eV too low on average. Works between other compounds, and the distance, are unchecked. About a fifth of the library was added after this comparison: most of its magnets, ordered alloys and semimetals, every crystal of over 24 atoms, and those with Pr, Nd or a noble gas.", "properties": {"work of separation": {"bar": "missed, with an error in a change of 1.18 J/m², against a bar of 0.45 and 1.44 for predicting no change", "least_change_taken_as_resolved": "1.45 J/m²"}, "contact potential": {"bar": "missed, with an error in a change of 0.41 eV, against a bar of 0.30 and 0.82 for predicting no change", "least_change_taken_as_resolved": "0.45 eV"}}}, "warnings": ["Nothing tests how far the two crystals would react in time, or whether this interface could be grown. Other faces, endings or oxygen contents can give very different values."], "substrate": {"formula": "TiH2", "space_group": "I4/mmm", "lattice_lengths_A": [3.194, 3.194, 4.168], "face": "(101)", "cells_in_the_ending": 1, "outer_planes_before_relaxing": "H, Ti at 0.6 Å, H at 1.3 Å, H at 2.5 Å", "on_the_relaxed_bare_face": "each element's outermost atom lies at a depth of 0.0 Å for H and 0.8 Å for Ti", "bare_work_function_eV": 4.14}, "film": {"formula": "CuAl", "space_group": "C2/m", "lattice_lengths_A": [11.932, 4.062, 6.834], "face": "(10-1)", "cells_in_the_ending": 1, "outer_planes_before_relaxing": "Cu, Al at 0.3 Å, Cu₃Al at 1.1 Å, Al at 1.9 Å", "on_the_relaxed_bare_face": "each element's outermost atom lies at a depth of 0.0 Å for Cu and 0.5 Å for Al", "note": "The lattice lengths are the unstrained crystal's, and the bare levels the strained film's.", "bare_work_function_eV": 4.46}, "fit": "2 cells of CuAl(10-1) on 10 of TiH₂(101), with [010] along [1-2-1], in 83.9 Å² and 200 atoms; the film is strained by +3.6% and +1.7% in the plane and −1.8% along its normal", "values": {"work_of_separation_J_per_m2": 1.89, "shortest_distance_across_A": 1.66, "contact_potential_eV": 0.32}, "standard_errors": {"work_of_separation_J_per_m2": 0.03, "contact_potential_eV": 0.06, "shortest_distance_across_A": 0.02}, "definitions": {"work_of_separation_J_per_m2": "The energy to part the interface into two relaxed slabs, with the film still strained.", "shortest_distance_across_A": "The shortest distance between an atom of the substrate and one of the film.", "contact_potential_eV": "The film's work function less the substrate's, on the bare faces that join.", "standard_errors": "Rough allowances for tied endings, a field in a slab, charge in r²SCAN's bands or a semimetal's gap on the k-mesh. They aren't statistical, and leave out the method's own error."}, "search": ["the learned potential PET-MAD, with D3's dispersion, relaxed 48 placings of 3 pairs of endings, and has a work of separation of 2.13 J/m² for this one", "TiH₂ ends, before relaxing and in one cell of its face, in H, Ti at 0.6 Å, H at 1.3 Å, H at 2.5 Å", "CuAl ends, before relaxing and in one cell of its face, in Cu, Al at 0.3 Å, Cu₃Al at 1.1 Å, Al at 1.9 Å"], "other_endings": ["in the same DFT with CuAl ending in CuAl, Al at 0.5 Å, Cu₃Al at 1.3 Å, Al at 2.1 Å, which ranks 0.03 J/m² behind: contact potential +0.44 eV and work of separation 1.84 J/m², with a bare work function of 4.59 eV for CuAl and Cu–H nearest across (its joined cell's furthest atom, of Al, moved 0.57 Å)", "in the same DFT with CuAl ending in Al, CuAl at 0.9 Å, Al at 1.3 Å, Cu₃Al at 2.1 Å, which ranks 0.10 J/m² behind: contact potential +0.29 eV and work of separation 1.79 J/m², with a bare work function of 4.44 eV for CuAl and Cu–H nearest across (its joined cell's furthest atom, of Al, moved 0.64 Å)", "another pair of endings ties with the first, in this ranking or in the potential's alone, so its values could have come first"], "bonding": "shortest distance across 1.66 Å (Cu–H, the film's atom first); contacts within 1.17 times their covalent radii and 0.7 Å of both atoms' shortest: Cu–H 4.8 per nm² at 1.66–1.88 Å, Al–Ti 3.6 per nm² at 2.68–3.23 Å, Cu–Ti 8.3 per nm² at 2.84–3.33 Å", "structure": {"cell_A": [[-1.166, 8.186, 0.0], [-9.466, -5.457, 0.0], [0.0, 0.0, 35.84]], "symbols": "H Ti H H Ti H H Ti H H Ti H H Ti H H Ti H H Ti H H Ti H H Ti H H Ti H H Ti H H Ti H H Ti H H Ti H H Ti H H Ti H H Ti H H Ti H H Ti H H Ti H H Ti H H Ti H H Ti H H Ti H H Ti H H Ti H H Ti H H Ti H H Ti H H Ti H H Ti H H Ti H H Ti H H Ti H H Ti H H Ti H H Ti H H Ti H H Ti H H Ti H Al Al Cu Al Cu Cu Al Cu Al Cu Al Al Cu Al Cu Cu Al Cu Al Cu Al Al Cu Al Cu Cu Al Cu Al Cu Al Al Cu Al Cu Cu Al Cu Al Cu Al Al Cu Al Cu Cu Al Cu Al Cu Al Al Cu Al Cu Cu Al Cu Al Cu Al Al Cu Al Cu Cu Al Cu Al Cu Al Al Cu Al Cu Cu Al Cu Al Cu", "substrate_atoms": 120, "positions_from_the_learned_potential_A": [[-7.29, -1.19, 6.59], [-8.8, -0.27, 7.37], [-5.85, -2.06, 7.96], [-8.87, -0.22, 9.22], [-5.91, -2.02, 9.87], [-7.45, -1.09, 10.49], [-6.01, -1.96, 11.76], [-7.53, -1.05, 12.43], [-9.02, -0.12, 13.13], [-7.53, -1.07, 14.35], [-7.66, -2.86, 15.14], [-6.04, -1.98, 15.47], [-8.71, 1.54, 6.59], [-10.21, 2.46, 7.37], [-7.26, 0.66, 7.96], [-10.28, 2.5, 9.22], [-7.33, 0.71, 9.87], [-8.86, 1.64, 10.49], [-7.43, 0.73, 11.76], [-8.94, 1.67, 12.41], [-10.43, 2.61, 13.14], [-8.93, 1.69, 14.33], [-9.0, -0.12, 15.07], [-7.43, 0.89, 15.53], [-4.22, -1.19, 6.59], [-5.73, -0.27, 7.37], [-3.94, 6.12, 7.96], [-5.79, -0.22, 9.22], [-4.01, 6.17, 9.87], [-4.37, -1.09, 10.49], [-4.06, 6.26, 11.75], [-4.46, -1.0, 12.33], [-5.98, -0.09, 13.03], [-4.51, -1.01, 14.2], [-5.78, 5.34, 14.7], [-4.17, 6.25, 15.17], [-5.63, 1.54, 6.59], [-7.14, 2.46, 7.37], [-4.19, 0.66, 7.96], [-7.21, 2.5, 9.22], [-4.25, 0.71, 9.87], [-5.79, 1.64, 10.49], [-4.3, 0.8, 11.75], [-5.88, 1.69, 12.33], [-7.39, 2.62, 12.99], [-5.87, 1.71, 14.2], [-5.99, -0.1, 14.96], [-4.42, 0.95, 15.26], [-7.05, 4.27, 6.59], [-7.39, -3.0, 7.37], [-5.6, 3.39, 7.96], [-7.45, -2.95, 9.22], [-5.67, 3.44, 9.87], [-7.2, 4.37, 10.49], [-5.76, 3.51, 11.75], [-7.32, 4.43, 12.36], [-7.64, -2.83, 13.15], [-7.36, 4.43, 14.25], [-7.35, 2.63, 14.87], [-5.8, 3.59, 15.35], [-2.56, 1.54, 6.59], [-4.07, 2.46, 7.37], [-1.12, 0.66, 7.96], [-4.13, 2.5, 9.22], [-1.18, 0.71, 9.87], [-2.71, 1.64, 10.49], [-1.19, 0.75, 11.77], [-2.7, 1.7, 12.36], [-4.28, 2.62, 12.82], [-2.76, 1.74, 14.23], [-2.96, -0.09, 14.8], [-1.43, 0.68, 15.61], [-3.97, 4.27, 6.59], [-5.48, 5.19, 7.37], [-2.53, 3.39, 7.96], [-5.55, 5.23, 9.22], [-2.59, 3.44, 9.87], [-4.13, 4.37, 10.49], [-2.61, 3.5, 11.76], [-4.16, 4.45, 12.31], [-5.73, 5.36, 12.86], [-4.16, 4.53, 14.15], [-4.32, 2.75, 14.65], [-2.78, 3.63, 15.42], [-8.95, -3.91, 6.59], [-1.0, 2.46, 7.37], [-8.68, 3.39, 7.96], [-1.06, 2.5, 9.22], [-8.74, 3.44, 9.87], [-9.11, -3.81, 10.49], [-8.85, 3.47, 11.77], [-9.16, -3.77, 12.48], [-1.21, 2.61, 13.18], [-9.21, -3.77, 14.44], [-10.42, 2.61, 15.08], [-8.82, 3.48, 15.67], [-0.9, 4.27, 6.59], [-2.41, 5.19, 7.37], [-8.92, -2.06, 7.96], [-2.47, 5.23, 9.22], [-8.99, -2.02, 9.87], [-1.05, 4.37, 10.49], [-9.04, -2.0, 11.78], [-1.07, 4.39, 12.43], [-2.6, 5.34, 13.0], [-1.05, 4.37, 14.35], [-1.27, 2.57, 15.2], [-9.2, -1.9, 15.72], [-2.31, 7.0, 6.59], [-2.66, -0.27, 7.37], [-10.34, 0.66, 7.96], [-2.72, -0.22, 9.22], [-0.93, 6.17, 9.87], [-2.47, 7.1, 10.49], [-0.98, 6.18, 11.77], [-2.48, 7.15, 12.38], [-2.86, -0.1, 12.94], [-2.5, 7.21, 14.28], [-2.52, 5.4, 14.88], [-1.05, 6.28, 15.62], [-1.17, 2.12, 29.25], [-9.75, 3.06, 28.8], [-6.56, -0.67, 28.44], [-3.89, -0.31, 27.95], [-5.49, 1.56, 27.61], [-2.88, 1.91, 27.48], [-7.91, 1.23, 27.73], [-9.62, -3.17, 27.04], [-1.86, 4.14, 26.8], [-8.56, -0.94, 26.34], [-6.63, 3.48, 26.1], [-4.39, 1.71, 25.45], [-1.79, 2.07, 25.17], [-8.41, -3.01, 24.82], [-0.68, 4.31, 24.31], [-8.09, 3.3, 24.08], [-3.07, 3.98, 24.14], [-5.45, 3.64, 23.99], [-6.53, 1.42, 23.39], [-3.84, 1.78, 23.04], [-1.21, 2.16, 22.82], [-9.05, -1.03, 22.1], [-6.42, -0.65, 21.89], [-3.69, -0.28, 21.51], [-5.4, 1.59, 21.07], [-2.69, 1.96, 20.85], [-7.76, 1.23, 20.73], [-9.59, -3.18, 20.6], [-1.78, 4.15, 19.98], [-8.56, -0.95, 19.71], [-6.46, 3.54, 19.48], [-4.21, 1.71, 19.0], [-1.65, 2.11, 18.46], [-8.48, -2.99, 18.19], [-0.61, 4.28, 17.55], [-8.11, 3.32, 17.42], [-2.99, 3.92, 17.31], [-5.45, 3.65, 17.25], [-6.45, 1.41, 17.31], [-3.72, 1.65, 16.77], [-1.76, 6.21, 29.25], [-9.16, -1.04, 28.8], [-7.14, 3.42, 28.44], [-4.47, 3.78, 27.95], [-4.91, -2.54, 27.61], [-3.46, 6.01, 27.48], [-7.33, -2.87, 27.73], [-10.21, 0.92, 27.04], [-1.27, 0.05, 26.8], [-9.15, 3.15, 26.34], [-6.05, -0.61, 26.1], [-4.97, 5.8, 25.45], [-2.38, 6.16, 25.17], [-8.99, 1.09, 24.82], [-0.09, 0.21, 24.31], [-7.5, -0.79, 24.08], [-2.49, -0.12, 24.14], [-4.87, -0.45, 23.99], [-5.95, -2.67, 23.39], [-4.42, 5.88, 23.04], [-1.79, 6.25, 22.82], [-9.63, 3.07, 22.1], [-7.01, 3.45, 21.89], [-4.28, 3.81, 21.5], [-4.81, -2.53, 21.08], [-3.26, 6.02, 20.85], [-7.19, -2.83, 20.79], [-10.18, 0.94, 20.57], [-1.24, 0.05, 20.07], [-8.99, 3.18, 19.78], [-5.94, -0.61, 19.51], [-4.8, 5.88, 19.02], [-2.28, 6.12, 18.43], [-9.11, 1.05, 18.12], [-9.41, -5.21, 17.94], [-7.49, -0.81, 17.44], [-2.21, -0.1, 17.41], [-4.72, -0.43, 17.51], [-5.82, -2.6, 17.3], [-4.33, 5.93, 16.79]], "relaxed_positions_A": [[-7.29, -1.19, 6.59], [-8.8, -0.27, 7.37], [-5.85, -2.06, 7.96], [-8.87, -0.22, 9.22], [-5.91, -2.02, 9.87], [-7.45, -1.09, 10.49], [-6.02, -1.96, 11.77], [-7.54, -1.05, 12.45], [-9.02, -0.12, 13.15], [-7.54, -1.06, 14.39], [-7.68, -2.85, 15.18], [-6.06, -1.97, 15.5], [-8.71, 1.54, 6.59], [-10.21, 2.46, 7.37], [-7.26, 0.66, 7.96], [-10.28, 2.5, 9.22], [-7.33, 0.71, 9.87], [-8.86, 1.64, 10.49], [-7.43, 0.74, 11.78], [-8.96, 1.69, 12.44], [-10.44, 2.62, 13.15], [-8.93, 1.7, 14.39], [-9.0, -0.11, 15.12], [-7.44, 0.93, 15.58], [-4.22, -1.19, 6.59], [-5.73, -0.27, 7.37], [-3.94, 6.12, 7.96], [-5.79, -0.22, 9.22], [-4.01, 6.17, 9.87], [-4.37, -1.09, 10.49], [-4.07, 6.27, 11.76], [-4.49, -0.98, 12.33], [-5.99, -0.09, 13.05], [-4.54, -1.0, 14.25], [-5.78, 5.35, 14.75], [-4.17, 6.27, 15.23], [-5.63, 1.54, 6.59], [-7.14, 2.46, 7.37], [-4.19, 0.66, 7.96], [-7.21, 2.5, 9.22], [-4.25, 0.71, 9.87], [-5.79, 1.64, 10.49], [-4.32, 0.8, 11.76], [-5.9, 1.71, 12.35], [-7.4, 2.62, 13.02], [-5.87, 1.72, 14.25], [-6.03, -0.09, 15.03], [-4.43, 0.96, 15.32], [-7.05, 4.27, 6.59], [-7.39, -3.0, 7.37], [-5.6, 3.39, 7.96], [-7.45, -2.95, 9.22], [-5.67, 3.44, 9.87], [-7.2, 4.37, 10.49], [-5.76, 3.51, 11.75], [-7.33, 4.44, 12.38], [-7.65, -2.84, 13.16], [-7.37, 4.45, 14.3], [-7.35, 2.66, 14.93], [-5.8, 3.62, 15.43], [-2.56, 1.54, 6.59], [-4.07, 2.46, 7.37], [-1.12, 0.66, 7.96], [-4.13, 2.5, 9.22], [-1.18, 0.71, 9.87], [-2.71, 1.64, 10.49], [-1.21, 0.77, 11.79], [-2.73, 1.71, 12.37], [-4.29, 2.63, 12.87], [-2.78, 1.74, 14.26], [-3.0, -0.09, 14.84], [-1.43, 0.7, 15.62], [-3.97, 4.27, 6.59], [-5.48, 5.19, 7.37], [-2.53, 3.39, 7.96], [-5.55, 5.23, 9.22], [-2.59, 3.44, 9.87], [-4.13, 4.37, 10.49], [-2.63, 3.51, 11.77], [-4.18, 4.47, 12.32], [-5.73, 5.38, 12.9], [-4.16, 4.56, 14.19], [-4.32, 2.79, 14.7], [-2.78, 3.65, 15.43], [-8.95, -3.91, 6.59], [-1.0, 2.46, 7.37], [-8.68, 3.39, 7.96], [-1.06, 2.5, 9.22], [-8.74, 3.44, 9.87], [-9.11, -3.81, 10.49], [-8.84, 3.48, 11.79], [-9.17, -3.77, 12.49], [-1.21, 2.61, 13.17], [-9.22, -3.77, 14.5], [-10.42, 2.6, 15.15], [-8.83, 3.5, 15.73], [-0.9, 4.27, 6.59], [-2.41, 5.19, 7.37], [-8.92, -2.06, 7.96], [-2.47, 5.23, 9.22], [-8.99, -2.02, 9.87], [-1.05, 4.37, 10.49], [-9.05, -2.0, 11.8], [-1.08, 4.39, 12.45], [-2.61, 5.36, 13.02], [-1.06, 4.38, 14.38], [-1.29, 2.57, 15.25], [-9.22, -1.92, 15.77], [-2.31, 7.0, 6.59], [-2.66, -0.27, 7.37], [-10.34, 0.66, 7.96], [-2.72, -0.22, 9.22], [-0.93, 6.17, 9.87], [-2.47, 7.1, 10.49], [-0.99, 6.19, 11.78], [-2.49, 7.17, 12.4], [-2.88, -0.1, 12.96], [-2.53, 7.21, 14.32], [-2.52, 5.42, 14.92], [-1.04, 6.27, 15.7], [-1.22, 2.13, 29.34], [-9.79, 3.07, 28.89], [-6.6, -0.66, 28.52], [-3.93, -0.3, 28.03], [-5.53, 1.57, 27.7], [-2.92, 1.92, 27.57], [-7.96, 1.24, 27.82], [-9.67, -3.16, 27.12], [-1.9, 4.15, 26.88], [-8.61, -0.93, 26.43], [-6.67, 3.49, 26.18], [-4.43, 1.72, 25.54], [-1.84, 2.08, 25.25], [-8.45, -3.0, 24.9], [-0.72, 4.32, 24.39], [-8.13, 3.31, 24.17], [-3.12, 3.99, 24.23], [-5.49, 3.65, 24.08], [-6.58, 1.43, 23.47], [-3.88, 1.79, 23.12], [-1.25, 2.17, 22.9], [-9.09, -1.02, 22.19], [-6.47, -0.64, 21.97], [-3.74, -0.28, 21.57], [-5.44, 1.6, 21.12], [-2.73, 1.96, 20.92], [-7.81, 1.24, 20.78], [-9.64, -3.19, 20.69], [-1.83, 4.15, 20.04], [-8.63, -0.95, 19.75], [-6.47, 3.56, 19.55], [-4.24, 1.7, 19.06], [-1.67, 2.12, 18.53], [-8.49, -2.99, 18.25], [-0.62, 4.27, 17.53], [-8.15, 3.31, 17.47], [-3.01, 3.91, 17.32], [-5.49, 3.62, 17.27], [-6.5, 1.4, 17.34], [-3.78, 1.63, 16.81], [-1.8, 6.22, 29.34], [-9.21, -1.03, 28.89], [-7.19, 3.43, 28.52], [-4.51, 3.79, 28.03], [-4.95, -2.53, 27.7], [-3.51, 6.02, 27.57], [-7.37, -2.86, 27.82], [-10.25, 0.93, 27.12], [-1.32, 0.06, 26.88], [-9.19, 3.16, 26.43], [-6.09, -0.6, 26.18], [-5.01, 5.81, 25.54], [-2.42, 6.17, 25.25], [-9.03, 1.1, 24.9], [-0.13, 0.22, 24.39], [-7.54, -0.78, 24.17], [-2.53, -0.11, 24.23], [-4.91, -0.44, 24.08], [-5.99, -2.66, 23.47], [-4.46, 5.89, 23.12], [-1.83, 6.26, 22.9], [-9.67, 3.08, 22.19], [-7.05, 3.46, 21.97], [-4.31, 3.82, 21.57], [-4.84, -2.52, 21.14], [-3.29, 6.02, 20.94], [-7.23, -2.81, 20.87], [-10.23, 0.94, 20.65], [-1.3, 0.05, 20.13], [-9.03, 3.19, 19.85], [-5.97, -0.62, 19.59], [-4.83, 5.99, 19.1], [-2.31, 6.12, 18.5], [-9.16, 1.05, 18.13], [-9.44, -5.19, 18.01], [-7.51, -0.82, 17.47], [-2.19, -0.1, 17.39], [-4.76, -0.44, 17.54], [-5.83, -2.62, 17.32], [-4.36, 5.91, 16.84]], "largest_force_eV_per_A": 0.032}, "run_times": ["structure search with the learned potential PET-MAD and D3 (200 atoms): 441 s on 16 vCPUs (AMD EPYC).", "r²SCAN+rVV10 relaxation of a slab in our DFT code, 7 runs (80 to 200 atoms): 79 to 391 s each on 16 vCPUs (AMD EPYC, Intel Xeon).", "r²SCAN+rVV10 single point of a slab in our DFT code, 7 runs (80 to 200 atoms): 78 to 503 s each on 16 vCPUs (Intel Xeon)."]}